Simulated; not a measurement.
{"formula": "Lu5Rh4Ge10", "space_group": "P4/mbm", "property": "electric field gradients and quadrupole couplings", "method": {"name": "r²SCAN", "program": "dft", "known_error": "In our tests on 74 crystals, 83 quadrupole couplings of various elements lay typically 10% from the measured ones, and within 25% four times in five, though small ones can be far off."}, "notes": ["The gradients are for atoms at rest. Vzz is the tensor's principal value of largest size. A coupling is the size of eQVzz/h, for the isotope's tabulated quadrupole moment Q (Stone, IAEA, INDC(NDS)-0833, 2021). A site's number counts its element's sites in the structure's order.", "Spin–orbit coupling is left out, which can move the gradients at and beside Lu. In our tests it moved some heavy elements' by next to nothing, and Bi's in Bi₂Se₃ by over half."], "structure": {"cell": {"a": 12.869, "c": 4.216}, "sites": [["Lu", "2a", 0, 0, 0], ["Lu", "4h", 0.1132, 0.6132, 0.5], ["Lu", "4h", 0.3265, 0.8265, 0.5], ["Rh", "8i", 0.0204, 0.2455, 0], ["Ge", "4g", 0.4332, 0.9332, 0], ["Ge", "8i", 0.163, 0.7993, 0], ["Ge", "8j", 0.0064, 0.1557, 0.5]], "relaxed_in": "r²SCAN", "starting_structure": "a calculated one from the Materials Project"}, "values": {"sites": {"Lu1": {"Vzz_1e21_V_per_m2": 7.71, "asymmetry": 0.0, "isotope": "175Lu", "quadrupole_coupling_size_MHz": 651, "highest_NQR_line_MHz": 139}, "Lu2": {"Vzz_1e21_V_per_m2": -6.23, "asymmetry": 0.67, "isotope": "175Lu", "quadrupole_coupling_size_MHz": 526, "highest_NQR_line_MHz": 107}, "Lu3": {"Vzz_1e21_V_per_m2": 6.39, "asymmetry": 0.1, "isotope": "175Lu", "quadrupole_coupling_size_MHz": 539, "highest_NQR_line_MHz": 115}, "Rh": {"Vzz_1e21_V_per_m2": -4.17, "asymmetry": 0.66}, "Ge1": {"Vzz_1e21_V_per_m2": -3.94, "asymmetry": 0.49, "Vzz_axis": "at right angles to c", "isotope": "73Ge", "quadrupole_coupling_size_MHz": 18.7, "highest_NQR_line_MHz": 3.05}, "Ge2": {"Vzz_1e21_V_per_m2": -10.8, "asymmetry": 0.29, "Vzz_axis": "at right angles to c", "isotope": "73Ge", "quadrupole_coupling_size_MHz": 51.4, "highest_NQR_line_MHz": 8.51}, "Ge3": {"Vzz_1e21_V_per_m2": 16.6, "asymmetry": 0.38, "Vzz_axis": "at right angles to c", "isotope": "73Ge", "quadrupole_coupling_size_MHz": 78.7, "highest_NQR_line_MHz": 13.0}}}, "ground_state": {"method": "r²SCAN", "program": "dft", "energy_above_hull_meV_per_atom": 0, "magnetic_order": "none"}, "notes_on_the_results": {"notes": ["By Löwdin's projections, Ge1's p orbital along the axis of Vzz holds 1.09 electrons, and the two across it 1.00 each on average; Ge2's p orbital along the axis of Vzz holds 1.05 electrons, and the two across it 0.89 each on average; Ge3's p orbital along the axis of Vzz holds 0.75 electrons, and the two across it 0.99 each on average. These counts move charge from anions to cations, so they compare only between sites with like neighbours, and to about 0.03 electron. In our tests such counts followed large changes of a gradient, but not always those of about 10%.", "At Lu1, Lu2, Lu3 and Rh, a coarser mesh of k-points may change the gradient by up to a quarter, or by 0.04 × 10²¹ V/m² where it is small."]}, "run_times": {"this_property": ["r²SCAN single point with electric field gradients, 2 runs (38 atoms): 45 s (144 k-points) and 66 s (80 k-points) on 16 vCPUs.", "r²SCAN single point (38 atoms, 126 k-points): 1.9 min on 16 vCPUs (Intel Xeon).", "Together these used 60 vCPU-minutes."]}}